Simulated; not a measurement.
{"reaction": "[Zn(H₂O)₆]²⁺ + CH₃S⁻ ⇌ [Zn(CH₃S)(H₂O)₄]⁺ + 2 H₂O", "what": "Binding of CH₃S⁻, to give Zn(II) with 1 × methanethiolate, at a net charge of +1", "ligand": {"name": "methanethiolate", "as_a_neutral_molecule": "CH₄S", "SMILES_without_its_movable_protons,_and_with_its_donors_numbered": "C[S-:1]"}, "about": "An equilibrium in water at 25 °C and infinite dilution, of the sort that decides what wet etches, cleans and polishes dissolve and keep in solution. A complex here has one central atom, and is given in its lowest form found, with whatever number of bound waters that has. Ions and ligands are crossed to fill series, so many of these species would really precipitate, polymerise or react further, or form too slowly to be seen, and none of that is considered.", "series": ["Binding of CH₃S⁻, to give M(II) with 1 × methanethiolate, at a net charge of +1", "Binding of L, with a charge of −1, to give Zn(II) with 1 × L, at a net charge of +1", "Binding of CH₃S⁻, to give Zn(II) with n × methanethiolate, at a net charge of +2 − n"], "method": {"solvent": "There are two models of the water, both inside a continuum. The fuller one gives each solute 12 explicit outer waters, beyond any that are bound to its centre. The other has no outer waters. The continuum has no hydrogen bonds, and hydrates small or highly charged ions too weakly, so without outer waters a reaction that neutralises charge is often too favourable by many powers of ten.", "structures": "The learned potential OrbMol-v2, with a cheap continuum and corrections from DFT, searched the number of bound waters, the donors, the protons' places, the shape and the conformation. The lowest forms were then relaxed in B3LYP-D4 by PySCF, in C-PCM water with SMD's radii, with def2-SVP on H to F, def2-TZVP on heavier atoms (less the main groups' f functions), and diffuse functions on N, chalcogens and halogens. They were ranked by their free energy in ωB97M-V, the main method, less 8 kJ/mol for each bound water, which is our estimate of its gain from outer waters. The lowest was given outer waters, as were any close second and any likely form with one or two more bound waters, which may last only among outer ones. The lowest of those was then taken, by that method and the potential's vibrations, or by DFT's own where those were in doubt. It's used in every method. The model with no outer waters uses the form from which that cluster was begun, which needn't be its own lowest. Except under its clusters, a species is described below as it is with no outer waters.", "outer_waters": "The learned potential searched about 250 arrangements of the outer waters on that form, and B3LYP-D4 relaxed the whole of the likeliest cluster in which the solute keeps its protons and ligands. Its vibrations are from one-sided differences of DFT's forces, less the potential's estimate of their anharmonic error. A solute X has the chemical potential of X(H₂O)₁₂, less that of (H₂O)₁₂ at a twelfth of the liquid's concentration. One minimum so stands for the liquid's many arrangements. Bound waters may come off as it relaxes, which leaves more than 12 outer ones, and those further ones are subtracted at water's own chemical potential. The solute's conformation isn't searched again among the waters, so it may keep an inner hydrogen bond that they would really open. A free ligand, or an ion with only water's ligands, usually has the mean of two or three independent searches. Any CCSD(T) value with outer waters is ωB97M-V's, plus what CCSD(T) changes in the reaction without them, in which each proton is for this counted as H₃O⁺ less H₂O. There is none if a species has another form among the waters.", "free_energies": "All methods share the terms for nuclear motion: a rigid rotor with B3LYP-D4's unscaled harmonic vibrations, from differences of its forces, with Grimme's free-rotor entropy for modes under about 100 cm⁻¹. Small imaginary wavenumbers, which waters' nearly free turns often give, count as real. The terms include the spin's multiplicity and the symmetry number, which for a complex and its clusters is that of its donors on the nearest ideal polyhedron, halved if it's chiral and its ligand isn't. A linear complex has the whole molecule's, if that is larger. Other forms, conformers and orbital degeneracy aren't counted. Solutes are at 1 mol/L, and water is the pure liquid.", "energies": "Final energies are single points by PySCF, in the def2-TZVPD basis with density fitting, in SMD's continuum of water at 25 °C, with SMD18's radii for Br and I and at least 2 Å for each metal. Elements past Kr have def2's scalar-relativistic core potentials, and there is no other relativity, no spin–orbit coupling and no counterpoise correction. The second continuum is C-PCM, with 1.2 times the van der Waals radii (1.32 Å for H, and at least 2.4 Å for metals) and no surface tensions. The values in a vacuum are on the same structures. There most ions with two or more negative charges don't bind their last electrons, which only the basis holds in. CCSD(T) is a composite estimate of its basis limit in a vacuum, with ωB97M-V's solvation energy added: Hartree–Fock in quadruple zeta, MP2's correlation extrapolated from triple and quadruple zeta (both by PySCF), and Psi4's DLPNO-CCSD(T) less its local MP2 in triple zeta, with its normal cut-offs, but for a tight one on pairs and looser ones on triples. The bases are jun-cc-pV(n+d)Z for H, B to F and Al to Cl, cc-pwCVnZ for the d block, and aug-cc-pwCVnZ less its highest diffuse shell for the heavier p block, with core potentials from Cu on. The d block's outer cores and the heavier p block's d shells are correlated, and other cores are frozen. On 14 small reactions of ours, the local approximation was 0.014 eV (0.6% of their mean size) from canonical CCSD(T) on average, and at most 0.04 eV (3%), and bound every complex a little too weakly.", "water": "With outer waters, a water molecule's chemical potential is the step from (H₂O)₁₂ to (H₂O)₁₃, by the means of about 16 searches of each. Without them, it's that of one molecule in the continuum, at 55.34 mol/L.", "properties": "Charges, spins and Wiberg's bond orders are of ωB97M-V's orbitals in SMD, in intrinsic atomic orbitals that are built on the free atoms' Hartree–Fock orbitals. The frontier levels are that calculation's too, where the lowest empty one is often a diffuse state, and the dipole is about the centre of mass.", "tests": "Of 464 species that were searched again with twice the starts, 13 came out over 14 kJ/mol lower with outer waters, which is 2.5 powers of ten in a constant, and 13 as much higher. The largest fall was 25 kJ/mol. Of 925 searches of outer waters on ions that had several, 1 ended over 25 kJ/mol above their middle one, or the lower of two. Such a stray is left out, but wouldn't be noticed in a complex with a ligand, which nearly always has only one. In 189 reactions with no outer waters, ωB97M-V/def2-QZVPPD was 2.9 kJ/mol from the main method on average (4.2% of their free energies' mean size). In 189 reactions with no outer waters, ωB97M-V by Psi4 was 0.9 kJ/mol from the main method on average (1.3% of their free energies' mean size).", "runs": "The runs below include those on rival forms, whose warnings needn't apply to the forms that are used."}, "doubts": ["Some of these results are doubtful; see the notes after them."], "results": [{"model": "with 12 outer waters", "equation": "[Zn(H₂O)₆]²⁺ + CH₃S⁻ ⇌ [Zn(CH₃S)(H₂O)₄]⁺ + 2 H₂O", "known_error": "Against 553 binding constants that were measured, or follow from measured constants, ωB97M-V's values with 12 outer waters were 2.5 powers of ten off on average (50% of their mean size), with a mean error of +1.8. The other methods' average misses were: PBE0-D3(BJ) 3.3, r²SCAN-D4 2.9, CCSD(T) 2.5 (on 131). Between like-charged cases that differ only in the ion or the ligand, the 2741 changes were off by 67% of their measured mean size, and 92% of the 1754 of a power of ten or more had the right sign. Within one oxidation state, the 2708 changes were off by 67% of their measured mean size, and 92% of the 1736 of a power of ten or more had the right sign. The check of ωB97M-V, whose marks were 2 powers of ten, 50% and 85%, was missed. For the 270 with a ligand that we class, like this one, as binding by one donor, the mean error was +0.3, with a standard deviation of 1.9. For the 137 with this case's charges, the mean error was +1.3, with a standard deviation of 2.0. For the 45 with this ion, the mean error was +2.7, with a standard deviation of 2.1. Too few have this ligand to give an error for those.", "scatter": "Independent searches of one solute's outer waters scatter by about 6 kJ/mol, which here is a standard deviation of about 1.3 in the value.", "log₁₀ K of binding": {"ωB97M-V": 6.9, "PBE0-D3(BJ)": 9.2, "r²SCAN-D4": 7.4, "CCSD(T)": 8.8}, "agreement": "The 4 methods agree in sign, and span 2.3, or 33% of ωB97M-V's value. They share the structures and the model of the water, whose errors aren't in that spread."}, {"model": "with no outer waters", "equation": "[Zn(H₂O)₆]²⁺ + CH₃S⁻ ⇌ [Zn(CH₃S)(H₂O)₄]⁺ + 2 H₂O", "known_error": "Against 553 binding constants that were measured, or follow from measured constants, ωB97M-V's values with no outer waters were 9.3 powers of ten off on average (185% of their mean size), with a mean error of +9.3. The other methods' average misses were: PBE0-D3(BJ) 10.0, r²SCAN-D4 10.1, LC-ωPBE-D3(BJ) 10.4, CCSD(T) 9.1 (on 188). Between like-charged cases that differ only in the ion or the ligand, the 2741 changes were off by 121% of their measured mean size, and 93% of the 1754 of a power of ten or more had the right sign. Within one oxidation state, the 2708 changes were off by 120% of their measured mean size, and 93% of the 1736 of a power of ten or more had the right sign. The check of ωB97M-V, whose marks were 2 powers of ten, 50% and 85%, was missed. For the 270 with a ligand that we class, like this one, as binding by one donor, the mean error was +6.9, with a standard deviation of 5.1. For the 137 with this case's charges, the mean error was +7.7, with a standard deviation of 4.2. For the 45 with this ion, the mean error was +8.0, with a standard deviation of 5.3. Too few have this ligand to give an error for those.", "log₁₀ K of binding": {"ωB97M-V": 15.6, "PBE0-D3(BJ)": 17.2, "r²SCAN-D4": 16.0, "LC-ωPBE-D3(BJ)": 18.1, "CCSD(T)": 17.5}, "agreement": "The 5 methods agree in sign, and span 2.5, or 16% of ωB97M-V's value. They share the structures and the model of the water, whose errors aren't in that spread.", "in_another_continuum": {"ωB97M-V in C-PCM": 12.7}}], "free_energy's_parts_kJ_per_mol": {"ωB97M-V energy in a vacuum": -826.4, "ωB97M-V SMD solvation": 751.3, "B3LYP-D4 nuclear motion, with spin and symmetry": -14.0, "total with no outer waters": -89.1, "ωB97M-V change to the model with outer waters": 49.7, "total with 12 outer waters": -39.3}, "species": [{"species": "[Zn(H₂O)₆]²⁺", "spin": "singlet", "coordination_number": 6, "shape": "octahedral", "bonds_to_the_centre": [{"donor": "H₂O", "B3LYP-D4_lengths_Å": [2.12, 2.12, 2.121, 2.125, 2.128, 2.128], "ωB97M-V_bond_orders": [0.11, 0.11, 0.11, 0.11, 0.11, 0.11]}], "ωB97M-V_charges_e": {"Zn": 1.58, "H₂O, on average": 0.07}, "most_positive_proton": {"on": "O", "ωB97M-V_charge_e": 0.436, "B3LYP-D4_bond_length_Å": 0.971}, "ωB97M-V_levels_eV": {"highest filled": -12.048, "lowest empty": 0.319}, "ωB97M-V_dipole_D": 6.14, "ωB97M-V_SMD_solvation_energy_kJ_per_mol": -912.2, "CCSD_T1_diagnostic": 0.0096, "B3LYP-D4_zero_point_energy_kJ_per_mol": 382.4, "B3LYP-D4_symmetric_stretch_of_the_bonds_to_the_centre_cm⁻¹": 347, "symmetry_number": 24, "searched": {"relaxations by the learned potential": 264, "constitutions ranked by DFT": 9, "forms that DFT began to relax": 6}, "other_forms": [{"form": "[Zn(H₂O)₅]²⁺", "spin": "singlet", "shape": "trigonal bipyramidal", "donors": {"H₂O": 5}, "free_energy_above_it_with_no_outer_waters_kJ_per_mol": {"ωB97M-V": 15.4, "PBE0-D3(BJ)": 12.4, "r²SCAN-D4": 18.5, "LC-ωPBE-D3(BJ)": 10.0}}], "its_clusters_with_outer_waters": [{"hydrogen_bonds_given_to_the_outer_waters": 12, "hydrogen_bonds_taken_from_them": 5, "ωB97M-V_charge_on_them_e": 0.56, "B3LYP-D4_bonds_to_the_centre_Å": {"H₂O": [2.102, 2.126, 2.15, 2.161, 2.169, 2.171]}, "ωB97M-V_chemical_potential_less_that_with_no_outer_waters_kJ_per_mol": -14.2}, {"hydrogen_bonds_given_to_the_outer_waters": 12, "hydrogen_bonds_taken_from_them": 5, "ωB97M-V_charge_on_them_e": 0.54, "B3LYP-D4_bonds_to_the_centre_Å": {"H₂O": [2.125, 2.137, 2.139, 2.141, 2.162, 2.184]}, "ωB97M-V_chemical_potential_less_that_with_no_outer_waters_kJ_per_mol": -15.3}, {"hydrogen_bonds_given_to_the_outer_waters": 11, "hydrogen_bonds_taken_from_them": 4, "ωB97M-V_charge_on_them_e": 0.56, "B3LYP-D4_bonds_to_the_centre_Å": {"H₂O": [2.119, 2.123, 2.126, 2.138, 2.162, 2.198]}, "ωB97M-V_chemical_potential_less_that_with_no_outer_waters_kJ_per_mol": -17.9}]}, {"species": "CH₃S⁻", "spin": "singlet", "ωB97M-V_most_negative_donor's_charge_e": -0.85, "ωB97M-V_levels_eV": {"highest filled": -6.916, "lowest empty": 1.245}, "ωB97M-V_dipole_D": 3.99, "ωB97M-V_SMD_solvation_energy_kJ_per_mol": -248.8, "CCSD_T1_diagnostic": 0.0096, "B3LYP-D4_zero_point_energy_kJ_per_mol": 94.8, "symmetry_number": 3, "searched": {"relaxations by the learned potential": 88, "constitutions ranked by DFT": 1, "forms that DFT began to relax": 1}, "its_clusters_with_outer_waters": [{"hydrogen_bonds_given_to_the_outer_waters": 0, "hydrogen_bonds_taken_from_them": 5, "ωB97M-V_charge_on_them_e": -0.41, "ωB97M-V_chemical_potential_less_that_with_no_outer_waters_kJ_per_mol": -42.9}, {"hydrogen_bonds_given_to_the_outer_waters": 0, "hydrogen_bonds_taken_from_them": 4, "ωB97M-V_charge_on_them_e": -0.39, "ωB97M-V_chemical_potential_less_that_with_no_outer_waters_kJ_per_mol": -34.1}, {"hydrogen_bonds_given_to_the_outer_waters": 0, "hydrogen_bonds_taken_from_them": 5, "ωB97M-V_charge_on_them_e": -0.42, "ωB97M-V_chemical_potential_less_that_with_no_outer_waters_kJ_per_mol": -40.4}]}, {"species": "[Zn(CH₃S)(H₂O)₄]⁺", "spin": "singlet", "coordination_number": 5, "shape": "distorted trigonal bipyramidal", "opposite_each_other": ["H₂O and H₂O"], "bonds_to_the_centre": [{"donor": "thiol S of CH₃S", "B3LYP-D4_lengths_Å": [2.265], "ωB97M-V_bond_orders": [0.41]}, {"donor": "H₂O", "B3LYP-D4_lengths_Å": [2.101, 2.101, 2.201, 2.218], "ωB97M-V_bond_orders": [0.11, 0.11, 0.08, 0.07]}], "ωB97M-V_charges_e": {"Zn": 1.47, "CH₃S": -0.72, "H₂O, on average": 0.06}, "most_positive_proton": {"on": "O", "ωB97M-V_charge_e": 0.438, "B3LYP-D4_bond_length_Å": 0.972}, "ωB97M-V_levels_eV": {"highest filled": -8.269, "lowest empty": 0.484}, "ωB97M-V_dipole_D": 10.94, "ωB97M-V_SMD_solvation_energy_kJ_per_mol": -348.0, "CCSD_T1_diagnostic": 0.0105, "B3LYP-D4_zero_point_energy_kJ_per_mol": 358.0, "symmetry_number": 2, "searched": {"relaxations by the learned potential": 132, "constitutions ranked by DFT": 7, "forms that DFT began to relax": 6}, "other_forms": [{"form": "[Zn(CH₃S)(H₂O)₅]⁺", "spin": "singlet", "shape": "octahedral", "donors": {"thiol S of CH₃S": 1, "H₂O": 5}, "free_energy_above_it_with_no_outer_waters_kJ_per_mol": {"ωB97M-V": 7.1, "PBE0-D3(BJ)": 10.0, "r²SCAN-D4": 5.8, "LC-ωPBE-D3(BJ)": 12.4}}, {"form": "[Zn(CH₃S)(H₂O)₃]⁺", "spin": "singlet", "shape": "tetrahedral", "donors": {"thiol S of CH₃S": 1, "H₂O": 3}, "free_energy_above_it_with_no_outer_waters_kJ_per_mol": {"ωB97M-V": -4.3, "PBE0-D3(BJ)": -8.0, "r²SCAN-D4": -1.5, "LC-ωPBE-D3(BJ)": -9.9}}], "B3LYP-D4_harmonic_wavenumbers_cm⁻¹": "34 54 65 70 101 121 132 146 150 160 167 173 178 200 232 257 306 319 353 377 399 422 426 511 543 600 611 696 956 966 1324 1431 1440 1578 1584 1588 1595 3033 3128 3137 3746 3746 3751 3752 3821 3822 3828 3829", "B3LYP-D4_atoms_Å": "Zn 0.000 0.000 0.000; C -1.415 -0.569 2.843; S -1.667 0.570 1.424; H -1.467 -1.620 2.528; H -2.216 -0.383 3.573; H -0.449 -0.391 3.336; O -0.670 1.234 -1.717; O 0.039 -1.578 -1.387; O 1.804 1.011 -0.374; O 1.245 -1.395 1.160; H -0.015 -2.467 -0.998; H 2.111 -1.578 0.761; H 2.452 0.966 0.348; H -0.160 1.093 -2.532; H 1.439 -1.107 2.067; H -0.663 -1.541 -2.058; H 1.710 1.955 -0.585; H -1.595 1.085 -1.971", "forms_compared_with_outer_waters": {"about": "Each is from its own search, and as DFT left it. Their free energies are by ωB97M-V and the learned potential's vibrations, and are unsure by about 10 kJ/mol. ", "forms": [{"form": "[Zn(CH₃S)(H₂O)₄]⁺", "spin": "singlet", "shape": "trigonal bipyramidal", "donors": {"thiol S of CH₃S": 1, "H₂O": 4}, "free_energy_kJ_per_mol": 0}, {"form": "[Zn(CH₃S)(H₂O)₅]⁺", "spin": "singlet", "shape": "octahedral", "donors": {"thiol S of CH₃S": 1, "H₂O": 5}, "free_energy_kJ_per_mol": 11}]}, "its_clusters_with_outer_waters": [{"hydrogen_bonds_given_to_the_outer_waters": 8, "hydrogen_bonds_taken_from_them": 5, "ωB97M-V_charge_on_them_e": 0.27, "B3LYP-D4_bonds_to_the_centre_Å": {"thiol S of CH₃S": [2.313], "H₂O": [2.054, 2.095, 2.196, 2.203]}, "ωB97M-V_chemical_potential_less_that_with_no_outer_waters_kJ_per_mol": -23.3}], "the_first_cluster's_B3LYP-D4_atoms_Å": "Zn 0.000 0.000 0.000; C -1.939 -0.641 2.526; S -1.736 0.742 1.336; H -2.136 -1.584 1.997; H -2.793 -0.414 3.180; H -1.039 -0.758 3.143; O -0.572 1.046 -1.853; O -0.060 -1.755 -1.065; O 1.722 1.178 -0.196; O 1.135 -1.200 1.448; H -0.158 -2.528 -0.460; H 2.038 -1.384 1.079; H 2.369 1.207 0.558; H -0.001 0.770 -2.614; H 1.294 -0.716 2.294; H -0.779 -1.842 -1.757; H 1.476 2.107 -0.433; H -1.504 0.881 -2.144; O 3.563 1.008 1.770; H 4.158 1.739 1.993; H 3.029 0.820 2.581; O -4.465 0.464 -0.303; H -3.656 0.592 0.255; H -5.019 1.239 -0.121; O -0.057 2.359 3.507; H 0.354 3.154 3.133; H -0.611 1.991 2.773; O -0.135 -3.591 1.011; H -1.021 -3.610 1.405; H 0.305 -2.809 1.417; O -1.936 -2.028 -2.932; H -2.423 -1.174 -2.920; H -1.391 -2.006 -3.755; O -0.183 -1.909 -5.055; H 0.323 -1.134 -4.709; H -0.543 -1.617 -5.905; O 3.669 -1.485 0.464; H 3.563 -1.234 -0.476; H 3.890 -0.638 0.907; O 1.089 0.223 -3.868; H 1.893 0.004 -3.332; H 1.362 0.934 -4.468; O -3.115 0.468 -2.645; H -3.546 0.981 -3.345; H -3.712 0.511 -1.853; O 1.724 0.331 3.642; H 1.841 0.002 4.545; H 1.086 1.091 3.693; O 3.110 -0.243 -2.086; H 2.672 0.374 -1.451; H 3.933 0.198 -2.347; O 0.511 3.443 -1.050; H 0.919 3.938 -1.776; H -0.038 2.749 -1.484"}], "notes_on_the_results": {"doubts": ["CH₃S⁻: In a cluster with outer waters: It has an imaginary wavenumber of 119i cm⁻¹, which was counted as real, so it may not be a minimum."]}, "run_times": ["a search by a learned potential (OrbMol-v2, with a cheap continuum), with single points by B3LYP-D4 in C-PCM water in PySCF, 3 runs (3 to 22 atoms): 18 to 226 s each on 8 vCPUs (AMD EPYC).", "relaxation of the likeliest forms by B3LYP-D4 in C-PCM water, in PySCF, 2 runs (19 to 21 atoms): 412 to 447 s each on 8 vCPUs (AMD EPYC, Intel Xeon).", "a search by a learned potential (OrbMol-v2, with a cheap continuum), with single points and forces by B3LYP-D4 in C-PCM water in PySCF, 2 runs (19 to 21 atoms): 164 to 221 s each on 8 vCPUs (AMD EPYC).", "relaxation of the likeliest forms by B3LYP-D4 in C-PCM water, in PySCF, 2 runs (3 to 5 atoms): 17 to 29 s each on 4 vCPUs (AMD EPYC).", "vibrations by B3LYP-D4 in C-PCM water, in PySCF, 2 runs (3 to 5 atoms): 5 to 18 s each on 4 vCPUs (AMD EPYC).", "def2-TZVPD single points in PySCF, in four functionals in SMD water, and in ωB97M-V also in C-PCM and a vacuum, 9 runs (3 to 21 atoms): 11 to 500 s each on 4 vCPUs (AMD EPYC).", "vibrations by B3LYP-D4 in C-PCM water, in PySCF, 5 runs (15 to 21 atoms): 155 to 351 s each on 16 vCPUs (AMD EPYC).", "a search of outer waters by a learned potential (OrbMol-v2, with a cheap continuum), 8 runs (41 to 57 atoms): 345 to 1,127 s each on 32 vCPUs (AMD EPYC, Intel Xeon).", "relaxation with outer waters by B3LYP-D4 in C-PCM water, in PySCF, 8 runs (41 to 57 atoms): 333 to 1,292 s each on 16 vCPUs (AMD EPYC).", "vibrations with outer waters by B3LYP-D4 in C-PCM water, in PySCF, 11 runs (41 to 55 atoms): 874 to 2,474 s each on 32 vCPUs (AMD EPYC, Intel Xeon).", "def2-TZVPD single points in PySCF, in three functionals in SMD water, 4 runs (54 to 55 atoms): 1,024 to 1,275 s each on 16 vCPUs (AMD EPYC, Intel Xeon).", "def2-TZVPD single points in PySCF, in three functionals in SMD water, 3 runs (41 atoms): 575 to 874 s each on 8 vCPUs (AMD EPYC, Intel Xeon).", "def2-TZVPD single points in PySCF, in three functionals in SMD water (57 atoms): 788 s on 32 vCPUs (AMD EPYC)."]}